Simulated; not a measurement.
{"formula": "CuSCN", "space_group": "P6_3mc", "property": "surface energy and band edges", "of": {"face": "(1 1 -2 0)", "termination": "CuSCN, with CuSCN at 1.89 Å beneath it as cut"}, "method": {"name": "r²SCAN on a slab, with HSE06 for the band edges that are marked so", "program": "dft", "known_error": "In our tests on ten faces, ionisation energies were on average 0.4 eV off in HSE06 and 0.8 in r²SCAN, and up to 1.1 and 1.7 too low (MgO), and seven faces' affinities 0.3 and 0.4 eV off on average, and up to 0.9 and 1.2; the surface energy is untested."}, "notes": ["The cut breaks 5.6 Cu–S (2.31 Å) bonds per nm², for the two new faces together.", "The slab is bare and stoichiometric. A learned potential (PET-OMat) chose its cut and starting positions, from which r²SCAN relaxed it, with its middle held. A reconstruction may have been missed.", "The remaining notes are on the crystal's structure and ground state.", "r²SCAN puts Cu's and Ag's filled d levels too high, so such a compound's gap is typically 0.6 to 1.1 eV too narrow, and can close."], "caution": "Some of these results are doubtful; see the notes after them.", "values": {"surface_energy_J_per_m2": 0.11, "ionisation_energy_eV": 4.89, "electron_affinity_eV": 2.72, "ionisation_energy_hse06_eV": 5.54, "electron_affinity_hse06_eV": 2.34, "gap_at_face_eV": 2.17, "tensile_surface_stress_averaged_over_directions_N_per_m": -0.3, "outer_atoms_move_out_from_slab_middle_A": {"Cu": -0.72, "C": -0.16, "N": -0.36, "S": 0.17}}, "measured": ["Measured on CuSCN (beta-CuSCN, P63mc): ionisation energy 5.72 eV (film, synchrotron photoelectron spectroscopy).", "Measured on CuCSN (P63mc): ionisation energy 5.67 eV (film, UPS)."], "structure": {"cell": {"a": 3.789, "c": 10.915}, "sites": [["Cu", "2b", "1/3", "2/3", 0], ["C", "2b", "1/3", "2/3", 0.2793], ["N", "2b", "1/3", "2/3", 0.1726], ["S", "2b", "1/3", "2/3", 0.4315]], "relaxed_in": "r²SCAN", "starting_structure": "a calculated one from the Materials Project", "slab": {"atoms": 72, "thickness_A": 17.1, "surface_cell": {"a": 6.56, "b": 10.91, "gamma": 90.0}}}, "ground_state": {"method": "r²SCAN", "program": "dft", "energy_above_hull_meV_per_atom": 286, "magnetic_order": "none"}, "notes_on_the_results": {"notes": ["The face is weakly bound and r²SCAN lacks long-range dispersion forces, so its surface energy may be too low."]}, "run_times": {"this_property": ["The learned potential PET-OMat, first guess at the structure, which DFT may not use (8 atoms): 8 s on 4 vCPUs (Intel Xeon).", "The learned potential PET-OMat, screening and relaxations of candidate slabs, 3 runs (at most 128 atoms): from 85 s (1 face) to 6.7 min (13 faces) on 16 vCPUs (AMD EPYC), summing to 10 min.", "r²SCAN relaxation in a fixed cell, 3 runs (cell with vacuum, 5 steps): from 65 s (48 atoms, 6 k-points) to 1.7 min (32 atoms, 10 k-points) on 4 vCPUs, summing to 4.5 min.", "r²SCAN single point, 6 runs: from 9 s (8 atoms, 104 k-points) to 1.8 min (72 atoms, 4 k-points, cell with vacuum) on 4 vCPUs, summing to 3.8 min.", "r²SCAN relaxation in a fixed cell, 5 runs (cell with vacuum): from 32 s (72 atoms, 6 k-points, 3 steps) to 1.8 min (112 atoms, 4 k-points, 7 steps) on 16 vCPUs (AMD EPYC), summing to 5.6 min.", "r²SCAN single point, 7 runs (cell with vacuum): from 17 s (48 atoms, 12 k-points) to 40 s (112 atoms, 4 k-points) on 16 vCPUs (AMD EPYC), summing to 3.1 min.", "r²SCAN single point, 2 runs (cell with vacuum): 27 s (32 atoms, 8 k-points) and 33 s (48 atoms, 4 k-points) on 4 vCPUs (AMD EPYC).", "r²SCAN single point with band energies, 4 runs (cell with vacuum): from 66 s (48 atoms, 12 k-points, bands at 21 k-points) to 2.5 min (112 atoms, 4 k-points, bands at 12 k-points) on 16 vCPUs (AMD EPYC), summing to 7.5 min.", "r²SCAN single point with band energies, 2 runs (8 atoms, bands at 1 k-point): 7 s (108 k-points) and 7 s (72 k-points) on 4 vCPUs (AMD EPYC).", "HSE06 single point with band energies (8 atoms, 108 k-points, bands at 2 k-points): 17 s on 16 vCPUs (AMD EPYC).", "HSE06 single point, 4 runs (cell with vacuum): from 53 s (48 atoms, 4 k-points) to 3.6 min (72 atoms, 4 k-points) on 16 vCPUs (AMD EPYC), summing to 8.1 min.", "Together these used 9.9 vCPU-hours.", "These runs were for 4 cuts of its faces together."]}}